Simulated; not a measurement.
{"formula": "C8H12N2S2Zn2", "space_group": "Cmc2_1", "property": "effective masses", "method": {"name": "r²SCAN+rVV10 without spin–orbit coupling or phonons, as the bare bands' conductivity masses, averaged over each edge's carriers at 300 K", "program": "The DFT code and BoltzTraP2 26.3.1"}, "notes": ["A carrier's mass is the harmonic mean over directions.", "The distance to the next band is the least at one k-point, among the states within 0.1 eV of the edge.", "Values are capped at 50 mₑ. A heavier mass is only rough, and the interpolation's noise can make it far too light.", "Coordinates of k are in the reciprocal axes of the conventional cell.", "The remaining notes are on the crystal's structure and ground state.", "The gap in r²SCAN+rVV10 is typically 20 to 30% too narrow, by our tests."], "caution": "Some of these results are doubtful; see the notes after them.", "structure": {"cell": {"a": 24.661, "b": 6.468, "c": 6.16}, "sites": [["N", "8b", 0.1507, 0.2172, 0], ["H", "4a", 0, 0.1113, 0.5289], ["H", "4a", 0, 0.3711, 0.7769], ["H", "8b", 0.0868, 0.1691, 0.3414], ["H", "8b", 0.0953, 0.2656, 0.7501], ["H", "8b", 0.1082, 0.4802, 0.9147], ["H", "8b", 0.157, 0.2476, 0.1613], ["H", "8b", 0.1509, 0.0602, 0.9833], ["Zn", "8b", 0.2193, 0.3541, 0.8559], ["C", "4a", 0, 0.1675, 0.3635], ["C", "4a", 0, 0.3136, 0.9427], ["C", "8b", 0.049, 0.2005, 0.2572], ["C", "8b", 0.0494, 0.2737, 0.0444], ["C", "8b", 0.1008, 0.3131, 0.9192], ["S", "8b", 0.2048, 0.3105, 0.4867]], "relaxed_in": "r²SCAN+rVV10", "starting_structure": "a measured one from the Crystallography Open Database"}, "values": {"electron_mass_mₑ": 5.1, "electron_masses_by_direction_mₑ": {"along c": 3.0, "along b": 4.1, "along a": "over 50"}, "electron_density_of_states_mass_mₑ": 8.3, "effective_density_of_conduction_states_at_300_K_per_cm3": 6e+20, "conduction_bottom_at": "zone-boundary point k = (0.5, 0.5, 0.5)", "distance_to_the_next_conduction_band_eV": 0.0, "hole_mass_mₑ": 2.0, "hole_masses_by_direction_mₑ": {"along c": 1.0, "along b": 1.9, "along a": "over 50"}, "hole_density_of_states_mass_mₑ": 3.6, "effective_density_of_valence_states_at_300_K_per_cm3": 1.7e+20, "valence_top_at": "zone-boundary point k = (1, 0, 0)", "distance_to_the_next_valence_band_eV": 0.0}, "ground_state": {"method": "r²SCAN+rVV10", "program": "dft", "energy_above_hull_meV_per_atom": 95, "magnetic_order": "none"}, "notes_on_the_results": {"notes": ["Electrons, whose edge lies at the zone-boundary point k = (0.5, 0.5, 0.5): 2.98 mₑ along c, 4.11 along b and 180 along a, with a harmonic mean of 5.13. Their density-of-states mass, with all bands and valleys, is 8.26 mₑ. Two bands meet at the edge.", "Holes, whose edge lies at the zone-boundary point k = (1, 0, 0): 1.03 mₑ along c, 1.87 along b and 86 along a, with a harmonic mean of 1.98. Their density-of-states mass, with all bands and valleys, is 3.63 mₑ. At the edge's own wavevector, the next band lies 0.01 eV lower. Among the states within 0.1 eV of the edge, that vertical distance falls to zero."], "on_the_method": {"known_error": "We have no test on bands as narrow as its electrons', whose masses depend strongly on the functional, and whose real carriers often hop as small polarons, while in our tests the holes' masses of nine semiconductors were 13% off HSE06's."}}, "run_times": {"this_property": ["r²SCAN+rVV10 single point with band energies, 7 runs (52 atoms, 24 k-points): from 9 s (bands at 2 k-points) to 2.2 min (bands at 320 k-points) on 16 vCPUs (AMD EPYC), summing to 7.3 min.", "BoltzTraP2, band interpolation and Boltzmann transport (52 atoms, 8 bands, 465 irreducible k-points): 13 s on 4 vCPUs (AMD EPYC).", "Together these used 2.0 vCPU-hours."]}}